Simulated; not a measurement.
{"formula": "AgCuCdSiS4", "space_group": "I-4", "property": "point defect", "of": {"defect": "P on Si's site"}, "method": {"name": "HSE06 supercell at one k-point, with the atoms held where r²SCAN left them after a search in PBEsol, and corrected for its size", "program": "VASP 6.6.1, with our DFT code for the band gap and the permittivities, and pydefect 0.10.1 for the correction", "known_error": "Twenty donors' levels were 0.13 eV from measured ones on average, but the eight deeper than 0.1 eV were 0.3 off and the worst 1.2."}, "notes": ["Charges from +1 to −1 were calculated, in a supercell of 48 atoms whose images lie 10.3 Å apart. There, at one mean-value k-point, away from Γ, VASP relaxed eleven defect structures with PBEsol, and then, with r²SCAN, the best at each charge that the defect held. A relaxation stops, often at its first step in the second functional, once it is predicted to gain under 4 meV more in the first or 8 meV in the second, and that gain is counted. One that runs out of steps may have up to 50 meV left. The size correction (after Kumagai and Oba) uses a static permittivity of 8.5 to 9.9 by axis.", "Only the nearest neighbours are listed, so longer bonds may be left out.", "The remaining notes are on the crystal's structure and ground state.", "r²SCAN puts Cu's and Ag's filled d levels too high, so such a compound's gap is typically 0.6 to 1.1 eV too narrow, and can close."], "values": {"host_band_gap_eV": 2.12, "stable_charges": [1, -1], "further_charges_may_be_stable": true, "transition_levels": [{"charges": "+1/-1", "above_valence_band_eV": 1.92, "below_conduction_band_eV": 0.2}]}, "structure": {"cell": {"a": 5.555, "c": 10.663}, "sites": [["Ag", "2a", 0, 0, 0], ["Cu", "2b", 0, 0, 0.5], ["Cd", "2c", 0, 0.5, 0.25], ["Si", "2d", 0, 0.5, 0.75], ["S", "8g", 0.1992, 0.2644, 0.6291]], "relaxed_in": "r²SCAN", "starting_structure": "a calculated one from the Open Quantum Materials Database"}, "ground_state": {"method": "r²SCAN", "program": "our DFT code", "energy_above_hull_meV_per_atom": 11, "magnetic_order": "none"}, "notes_on_the_results": {"notes": ["VASP then ran HSE06 on three of the defect's structures and on the perfect cell, with the atoms held. Those are the states that were stable in r²SCAN or might become so, and the hybrid hasn't tested any other charge. The valence-band top is the perfect cell's highest level, moved by r²SCAN's step from its k-point to the true top, and the gap of 2.1 eV is HSE06's by our DFT code.", "As the Fermi level rises through the gap, the defect's charge goes from +1 to −1. (+1/−1) lies 1.92 eV above the valence-band top and 0.20 eV below the conduction-band bottom. It takes more than one electron at once, but there the charge 0 lies 0.08 eV higher, so near that a negative U isn't shown.", "Counting from the valence-band top, the study from r²SCAN's energies, in the same gap, has (+1/−1) at 1.87 eV.", "At a charge of +1, it has 4 S at 2.09 Å, where Si had 4 S at 2.14 Å. At a charge of −1, it has 4 S at 2.22 to 2.42 Å, where Si had 4 S at 2.14 Å, and lies 0.3 Å off the site."]}, "run_times": {"this_property": ["Our DFT code, r²SCAN single point (8 atoms, 4×4×4 k-mesh): 8 s on 4 vCPUs (AMD EPYC).", "Our DFT code, HSE06 single point with band energies (8 atoms, 5×5×5 k-mesh, bands at 1 k-point): 57 s on 16 vCPUs (AMD EPYC).", "Our DFT code, r²SCAN single point with band energies (8 atoms, 128 k-points, bands at 4 k-points): 10 s on 4 vCPUs (AMD EPYC).", "Our DFT code, r²SCAN DFPT Γ-point phonons, permittivity and Born charges with their ground state (8 atoms, 128 k-points, further k-points of its own for the field's response): 43 s on 16 vCPUs (AMD EPYC).", "pydefect, finite-size charge corrections, 15 runs: 2 to 3 s each on 4 vCPUs (AMD EPYC), summing to 41 s.", "Its runs, timed or not, include those on the perfect crystal, and the semilocal search for the defect's structures."]}}